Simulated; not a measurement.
{"formula": "K3SiH7", "space_group": "C2/m", "property": "band gap", "method": {"name": "HSE06, without phonons or spin–orbit coupling, but for the values that name the coupling", "program": "dft", "known_error": "In our tests on 150 semiconductors to which it gave 1 to 4 eV, HSE06 missed the measured gap by 0.3 eV on average, and was up to about 1 eV too narrow in ionic ones."}, "notes": ["Coordinates of k are in the reciprocal axes of the conventional cell."], "structure": {"cell": {"a": 7.445, "b": 7.556, "c": 5.749, "beta": 92.15}, "sites": [["K", "2a", 0, 0, 0], ["K", "4f", 0.25, 0.25, 0.5], ["Si", "2b", 0, 0.5, 0], ["H", "2c", 0, 0, 0.5], ["H", "4i", 0.4005, 0, 0.2467], ["H", "8j", 0.1348, 0.3501, 0.095]], "relaxed_in": "r²SCAN", "starting_structure": "a calculated one from the Alexandria database"}, "values": {"band_gap_eV": 3.5, "gap_type": "indirect", "valence_top_at": "zone-boundary point k = (0, 1, 0)", "conduction_bottom_at": "Γ", "least_direct_gap_eV": 4.0, "least_direct_gap_at": "zone-boundary point k = (1, 0, −0.5)", "band_gap_with_spin_orbit_eV": 3.5}, "ground_state": {"method": "r²SCAN", "program": "dft", "energy_above_hull_meV_per_atom": 57, "band_gap_eV": 2.92, "magnetic_order": "none"}, "notes_on_the_results": {"notes": ["Spin–orbit coupling doesn't change the gap in r²SCAN on this structure, and so is taken not to change HSE06's."]}, "run_times": {"this_property": ["HSE06 single point with band energies (11 atoms, 54 k-points, bands at 3 k-points): 8 s on 16 vCPUs (AMD EPYC).", "r²SCAN+SOC single point with band energies (11 atoms, 54 k-points, with a search for the band edges over many further k-points): 7 s on 16 vCPUs (Intel Xeon).", "Together these used 4.0 vCPU-minutes.", "Of these, the runs added for a study of the band edges with spin–orbit coupling (methods run: r²SCAN+SOC) used 1.9 vCPU-minutes.", "A calculation may also rest on runs that weren't added for it."]}}